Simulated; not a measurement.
{"formula": "Zr2ZnGa2", "space_group": "Fdd2", "property": "electric field gradients and quadrupole couplings", "method": {"name": "r²SCAN", "program": "dft", "known_error": "In our tests on 74 crystals, 83 quadrupole couplings of various elements lay typically 10% from the measured ones, and within 25% four times in five, though small ones can be far off."}, "notes": ["The gradients are for atoms at rest. Vzz is the tensor's principal value of largest size. A coupling is the size of eQVzz/h, for the isotope's tabulated quadrupole moment Q (Stone, IAEA, INDC(NDS)-0833, 2021)."], "caution": "Some of these results are doubtful; see the notes after them.", "structure": {"cell": {"a": 9.479, "b": 13.804, "c": 5.461}, "sites": [["Zr", "16b", 0.0781, 0.1986, 0], ["Zn", "8a", 0, 0, 0.1626], ["Ga", "16b", 0.0732, 0.1195, 0.505]], "relaxed_in": "r²SCAN", "starting_structure": "a calculated one, made by putting other elements into a structure from the Materials Project or the Crystallography Open Database and relaxing it with the learned potential PET-OMat"}, "values": {"sites": {"Zr": {"Vzz_1e21_V_per_m2": -2.18, "asymmetry": 0.16, "isotope": "91Zr", "quadrupole_coupling_size_MHz": 9.29, "highest_NQR_line_MHz": 2.77}, "Zn": {"Vzz_1e21_V_per_m2": 1.97, "asymmetry": 0.58, "isotope": "67Zn", "quadrupole_coupling_size_MHz": 5.83, "highest_NQR_line_MHz": 1.65}, "Ga": {"Vzz_1e21_V_per_m2": 7.62, "asymmetry": 0.61, "Vzz_axis": "at 42° to its shortest bond (to Zn)", "isotope": "69Ga", "quadrupole_coupling_size_MHz": 31.5, "highest_NQR_line_MHz": 16.7}}}, "ground_state": {"method": "r²SCAN", "program": "dft", "energy_above_hull_meV_per_atom": 33, "magnetic_order": "none"}, "notes_on_the_results": {"notes": ["By Löwdin's projections, Ga's p orbital along the axis of Vzz holds 0.78 electrons, and the two across it 0.96 each on average. These counts move charge from anions to cations, so they compare only between sites with like neighbours, and to about 0.03 electron. In our tests an imbalance of under 0.2 electron followed the gradient poorly.", "At Zr and Zn, a coarser mesh of k-points may change the gradient by up to a quarter, or by 0.04 × 10²¹ V/m² where it is small.", "The remaining notes are on the crystal's structure and ground state.", "Another structure of this formula, one from Alexandria in space group C2/m, lies 11 meV per atom below the crystal."]}, "run_times": {"this_property": ["r²SCAN single point with electric field gradients, 2 runs (10 atoms): 25 s (1,152 k-points) and 50 s (2,592 k-points) on 16 vCPUs (AMD EPYC).", "r²SCAN single point (10 atoms, 480 k-points): 1.8 min on 4 vCPUs (Intel Xeon).", "Together these used 27 vCPU-minutes."]}}